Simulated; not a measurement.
{"formula": "La4FeO8", "space_group": "Cmmm", "property": "orbital make-up of the electronic states", "method": {"name": "r²SCAN+U (U = 2.5 eV on Fe), with Löwdin's projections of the states", "program": "our DFT code", "known_error": "In our tests on eleven compounds of Cr to Ni, VASP's U, which acts on other orbitals than our DFT code's, gave the d states 1 to 9 points more of the valence edge, in one made the lowest empty state another band's, and moved the d states' centre up by up to 0.4 eV and the anion's p down by up to 0.6 in the five where those were compared, while another choice of orbitals often changes a share by 10 to 60% of itself."}, "notes": ["Our DFT code projects the states on free atoms' orbitals, made orthogonal by Löwdin's method, and our own script averages over energy, so counts and shares are approximate.", "A shell's centre is the mean energy of the middle 80% of its filled states, over all its element's atoms, and its marks are the means around their 10% and 90% points. Its count includes its share of the bonds, so a formally empty shell has one too.", "What a shell has below the lowest energy that is counted, as in the 2s bands of N, O and F, is left out, so its count can be short.", "Energies are from the valence-band top, and states are counted down to −12 eV. A shell may have gaps between its marks, so its centre is a mean and needn't be a level. Weight in a distant band can pull a mark far out, and the centre too.", "The U lowers the filled states of the shell that it acts on and raises the empty ones, so these figures depend on its size.", "The shares of the highest filled and the lowest empty state are means over any states that are degenerate with them. Those within 0.3 eV can differ, since a flatter band nearby can outweigh that state.", "The rest of the states lies in shells that aren't named, such as most elements' outer s, or in no orbital, as between the atoms. Most metals' empty p shells aren't projected on, so their neighbours' counts and shares take in part of that weight.", "The d shell of La is wide enough to take in part of the neighbours' states, so its weight in the filled states can be too high.", "The f shell of La is empty in the free atom, so its count is mixed in from other states, and its weight in the filled states depends much on the projection.", "r²SCAN puts the empty f levels of La too low, so their share of the lowest empty states can be too high.", "The remaining notes are on the crystal's structure and ground state.", "In our tests on oxides, the gap in r²SCAN with a U missed measured ones by 0.5 eV on average, and was about as often too wide as too narrow.", "r²SCAN+U can choose the wrong magnetic order, or give one to a crystal that really has none."], "caution": "The crystal's structure or ground state is in some doubt; see the notes after the results.", "values": {"filled_shells": {"La 5d": {"electrons_per_atom": 1.1, "centre_eV": -2.31, "lower_mark_eV": -3.9, "upper_mark_eV": -1.0}, "La 4f": {"electrons_per_atom": 0.2, "centre_eV": -1.48, "lower_mark_eV": -3.2, "upper_mark_eV": -0.4}, "Fe 3d": {"electrons_per_atom": 5.6, "centre_eV": -5.23, "lower_mark_eV": -6.7, "upper_mark_eV": -1.8}, "O 2p": {"electrons_per_atom": 4.8, "centre_eV": -1.86, "lower_mark_eV": -3.8, "upper_mark_eV": -0.5}}, "shares_within_0.3_eV_of_the_valence_band_top_percent": {"O 2p": 85, "Fe 3d": 5, "La 5d": 3, "La 4f": 2, "the rest": 5}, "shares_within_0.3_eV_of_the_conduction_band_bottom_percent": {"Fe 3d": 63, "O 2p": 29, "La 5d": 4, "La 4f": 2, "the rest": 2}, "shares_of_the_highest_filled_state_percent": {"O 2p": 90, "La 5d": 4, "La 4f": 1, "the rest": 5}, "shares_of_the_lowest_empty_state_percent": {"Fe 3d": 76, "O 2p": 14, "La 5d": 6, "La 4f": 3, "the rest": 1}}, "structure": {"cell": {"a": 5.289, "b": 12.988, "c": 5.312}, "sites": [["La", "4i", 0, 0.3638, 0], ["La", "4j", 0, 0.1373, 0.5], ["Fe", "2a", 0, 0, 0], ["O", "4i", 0, 0.1744, 0], ["O", "4j", 0, 0.3135, 0.5], ["O", "8o", 0.2431, 0, 0.2383]], "relaxed_in": "r²SCAN+U (U = 2.5 eV on Fe)", "starting_structure": "a calculated one from the Alexandria database"}, "ground_state": {"method": "r²SCAN+U", "program": "our DFT code", "energy_above_hull_meV_per_atom": 82, "magnetic_order": "antiferromagnetic"}, "notes_on_the_results": {"notes": ["The remaining notes are on the crystal's structure and ground state.", "The electrons with a U may settle in several states, and this is the lowest that a search found in this cell."]}, "run_times": {"this_property": ["Our DFT code, r²SCAN+U single point with density of states (26 atoms, 4×4×4 k-mesh, 576-point k-mesh for the density of states, spin-polarised): 2.0 min on 16 vCPUs (AMD EPYC)."]}}